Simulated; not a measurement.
{"formula": "C6H3N3O2S", "space_group": "P2_1/c", "property": "Bader charges", "method": {"name": "r²SCAN+rVV10, with Bader's analysis of the density", "program": "our DFT code", "known_error": "In our tests on over 100 crystals, our DFT code's and VASP's mean charges of an element differed by 0.01 e in the median, and by about 0.3 e at most, in perchlorates, where our DFT code's match a calculation with all the electrons."}, "notes": ["Sites are numbered by element in the order of the structure's list, and are given only where an element's atoms differ by 0.05 e or more.", "A Bader charge is not an oxidation state: in a salt it's usually smaller, and in an alloy it also counts how the atoms share the space.", "Our own script averages the atoms' charges, and gives any maximum of the density on a bond between two like atoms of a non-metal or metalloid to those atoms.", "The remaining notes are on the crystal's structure and ground state.", "In a crystal of molecules, the gap in r²SCAN+rVV10 was typically 35 to 45% narrower than by G₀W₀ in our tests."], "structure": {"cell": {"a": 4.596, "b": 9.771, "c": 14.515, "beta": 97.39}, "sites": [["C", "4e", 0.0194, 0.1591, 0.4135], ["C", "4e", 0.1058, 0.6072, 0.176], ["C", "4e", 0.1103, 0.7216, 0.5533], ["C", "4e", 0.3449, 0.6606, 0.6059], ["C", "4e", 0.3452, 0.672, 0.2293], ["C", "4e", 0.4614, 0.7132, 0.6934], ["H", "4e", 0.3517, 0.1618, 0.7682], ["H", "4e", 0.4408, 0.5704, 0.5787], ["H", "4e", 0.4348, 0.6309, 0.2962], ["O", "4e", 0.1548, 0.5746, 0.4318], ["O", "4e", 0.2297, 0.2043, 0.0768], ["N", "4e", 0.0047, 0.6628, 0.4636], ["N", "4e", 0.024, 0.5086, 0.8004], ["N", "4e", 0.2395, 0.0815, 0.4545], ["S", "4e", 0.2766, 0.5437, 0.884]], "relaxed_in": "r²SCAN+rVV10", "starting_structure": "a measured one from the Crystallography Open Database"}, "values": {"mean_charges_e": {"C": 0.23, "H": 0.13, "O": -0.49, "N": -0.77, "S": 1.52}, "charges_of_unlike_sites_e": {"C1": 0.57, "C2": 0.53, "C3": 0.28, "C4": 0.03, "C5": -0.02, "C6": -0.01, "N1": 0.35, "N2": -1.34, "N3": -1.32}, "mean_basin_volumes_Å3": {"C": 9.5, "H": 5.6, "O": 15.8, "N": 12.6, "S": 18.3}}, "ground_state": {"method": "r²SCAN+rVV10", "program": "our DFT code", "energy_above_hull_meV_per_atom": 465, "magnetic_order": "none"}, "run_times": {"this_property": ["Our DFT code, r²SCAN+rVV10 single point with Bader charges (60 atoms, 72 k-points): 30 s on 16 vCPUs (AMD EPYC)."]}}